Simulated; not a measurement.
{"formula": "Mn3Ni3As2P", "space_group": "P-62m", "property": "relaxed structure and formation energy", "method": {"name": "r²SCAN", "program": "dft", "known_error": "On magnetic metals in our tests, it missed measured formation enthalpies by 0.08 eV per atom and volumes by 2% on average. Its competing phases and elements may have used any of our builds. Put on one zero, their energies agreed within 0.13 meV per atom in nine of ten, but about one magnetic run in fifty ended in another state."}, "notes": ["A learned potential took the relaxation's first steps, and DFT finished it. No distortion of lower symmetry was looked for, except any that an order of spins or orbitals brings, so the crystal may be unstable against one.", "The hull is built from a list of measured and predicted phases of these elements, in the same method. Most of those were relaxed by a learned potential and then loosely by DFT, which in a few left the potential's cell as it was.", "In our tests the cohesive energies of 22 transition metals missed by 0.4 eV per atom on average, and a compound carries its elements' errors in proportion.", "The states at the Fermi level are averaged over about 0.1 eV.", "Our list of phases has no other structure of this formula, so none was compared.", "r²SCAN can give a metal moments that are too large, or that the real one lacks, and can choose the wrong order.", "r²SCAN's large moments on Mn made several metals' volumes over 5% too large in our tests."], "caution": "Some of these results are doubtful; see the notes after them.", "values": {"formation_energy_eV_per_atom": -0.476, "energy_above_hull_meV_per_atom": 15, "cohesive_energy_eV_per_atom": 4.12, "band_gap_eV": 0.0, "states_at_fermi_level_per_eV_per_atom": 0.37, "unenhanced_sommerfeld_coefficient_mJ_per_K2_per_mol_of_atoms": 0.87, "density_g_per_cm3": 7.35, "volume_Å3_per_atom": 13.1, "magnetic_order": "antiferromagnetic", "kind_of_order_is_decided_in_this_method": true, "net_moment_μB_per_formula_unit": 0.0, "dimensions_of_bonding": 3, "is_polar": false, "nearest_neighbours_Å": {"Ni–P": 2.34, "Ni–As": 2.37, "Mn–P": 2.45}, "neighbours": {"Mn": "1 P at 2.45 Å, 4 As at 2.61 Å and 6 Ni (4 at 2.81 and 2 at 2.85 Å)", "Ni": "2 P at 2.34 Å, 2 As at 2.37 Å, 2 Ni at 2.54 Å and 6 Mn (4 at 2.81 and 2 at 2.85 Å) [NiP₂As₂ tetrahedron, angles 96 to 115°]", "As": "3 Ni at 2.37 Å and 6 Mn at 2.61 Å [AsNi₃Mn₆ tricapped trigonal prism]", "P": "6 Ni at 2.34 Å and 3 Mn at 2.45 Å"}, "shortest_distances_of_other_pairs_Å": {"Mn–Mn": 3.23}, "lowest_mixture_of_other_formulas": [{"formula": "Mn4Ni3As4", "space_group": "P-43m", "share_of_atoms": 0.611, "formation_energy_eV_per_atom": -0.432, "structure_is_from": "our own calculations"}, {"formula": "MnNiP", "space_group": "Pnma", "share_of_atoms": 0.217, "formation_energy_eV_per_atom": -0.64, "structure_is_from": "the Materials Project"}, {"formula": "Mn6Ni16P7", "space_group": "Fm-3m", "share_of_atoms": 0.161, "formation_energy_eV_per_atom": -0.53, "structure_is_from": "the Materials Project"}, {"formula": "MnNi", "space_group": "Pm-3m", "share_of_atoms": 0.011, "formation_energy_eV_per_atom": -0.292, "structure_is_from": "the Materials Project"}], "energy_above_that_mixture_meV_per_atom": 15}, "structure": {"cell": {"a": 6.107, "c": 3.648}, "sites": [["Mn", "3f", 0.4008, 0, 0], ["Ni", "3g", 0.7598, 0, 0.5], ["As", "2d", "1/3", "2/3", 0.5], ["P", "1a", 0, 0, 0]], "relaxed_in": "r²SCAN", "before_relaxation": {"source": "a calculated one from the Open Quantum Materials Database", "space_group": "P-62m", "cell": {"a": 6.033, "c": 3.517}, "sites": [["Mn", "3f", 0.3923, 0, 0], ["Ni", "3g", 0.7531, 0, 0.5], ["As", "2d", "1/3", "2/3", 0.5], ["P", "1a", 0, 0, 0]]}}, "notes_on_the_results": {"notes": ["Through its 4 As and 1 P, Mn shares edges with 6 Mn and 6 Ni, and corners with 10 Mn (Mn–P/As–Mn 120 to 138°) and 6 Ni. Through its 2 As and 2 P, Ni shares edges with 6 Mn and 2 Ni, and corners with 6 Mn and 10 Ni (Ni–P/As–Ni 102 to 143°).", "The formation energy is relative to antiferromagnetic δ-Mn (lower in r²SCAN than its usual form), ferromagnetic fcc Ni, black As (not its usual form) and black P (measured enthalpies usually start from red P or else from white P, which lies higher).", "A non-collinear magnetic order, of which none was calculated, is likely to be lower."]}, "run_times": {"relaxation_and_ground_state": ["The learned potential PET-OMat, first guess at the structure, which DFT may not use (9 atoms): 8 s on 4 vCPUs (AMD EPYC).", "r²SCAN single point, 6 runs (9 atoms, spin-polarised): from 14 s (112 k-points) to 49 s (896 k-points) on 4 vCPUs (AMD EPYC), summing to 2.9 min.", "r²SCAN single point, 10 runs (spin-polarised): from 13 s (9 atoms, 539 k-points, light settings) to 51 s (18 atoms, 264 k-points, light settings) on 16 vCPUs (AMD EPYC), summing to 5.7 min.", "r²SCAN relaxation, 3 runs (spin-polarised): from 25 s (9 atoms, 396 k-points, 6 steps) to 56 s (18 atoms, 192 k-points, 5 steps) on 16 vCPUs (AMD EPYC), summing to 1.9 min.", "r²SCAN single point with band energies (18 atoms, 360 k-points, bands at 195 k-points, spin-polarised): 1.7 min on 16 vCPUs (AMD EPYC).", "Together these used 2.7 vCPU-hours."]}}